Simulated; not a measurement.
{"formula": "Ca2Cu3Ga6", "space_group": "P-62m", "property": "relaxed structure and formation energy", "method": {"name": "r²SCAN", "program": "dft", "known_error": "On alloys and other crystals with few anions or none in our tests, it missed measured formation enthalpies by 0.05 eV per atom and volumes by 1.5% on average. Its competing phases and elements may have used any of our builds. Put on one zero, their energies agreed within 0.13 meV per atom in nine of ten, but about one magnetic run in fifty ended in another state."}, "notes": ["A learned potential took the relaxation's first steps, and DFT finished it. No distortion of lower symmetry was looked for, except any that an order of spins or orbitals brings, so the crystal may be unstable against one.", "The hull is built from a list of measured and predicted phases of these elements, in the same method. Most of those were relaxed by a learned potential and then loosely by DFT, which in a few left the potential's cell as it was.", "In our tests the cohesive energies of 22 transition metals missed by 0.4 eV per atom on average, and a compound carries its elements' errors in proportion.", "The states at the Fermi level are averaged over about 0.1 eV.", "A label such as Ga1 counts that element's sites, in the structure's order.", "The formation energy is relative to fcc Ca, fcc Cu and α-Ga.", "Our list of phases has no other structure of this formula, so none was compared."], "structure": {"cell": {"a": 7.509, "c": 4.074}, "sites": [["Ca", "2c", "1/3", "2/3", 0], ["Cu", "3g", 0.365, 0, 0.5], ["Ga", "3f", 0.1978, 0, 0], ["Ga", "3g", 0.6921, 0, 0.5]], "relaxed_in": "r²SCAN", "before_relaxation": {"source": "a calculated one from the Alexandria database", "space_group": "P-62m", "cell": {"a": 7.6, "c": 4.118}, "sites": [["Ca", "2c", "1/3", "2/3", 0], ["Cu", "3g", 0.3663, 0, 0.5], ["Ga", "3f", 0.1993, 0, 0], ["Ga", "3g", 0.6933, 0, 0.5]]}}, "values": {"formation_energy_eV_per_atom": -0.354, "energy_above_hull_meV_per_atom": 36, "cohesive_energy_eV_per_atom": 3.34, "band_gap_eV": 0.0, "states_at_fermi_level_per_eV_per_atom": 0.31, "unenhanced_sommerfeld_coefficient_mJ_per_K2_per_mol_of_atoms": 0.74, "density_g_per_cm3": 5.75, "volume_Å3_per_atom": 18.08, "magnetic_order": "none", "dimensions_of_bonding": 3, "is_polar": false, "nearest_neighbours_Å": {"Cu–Ga": 2.39, "Ca–Ga": 3.14}, "neighbours": {"Ca": "9 Ga (3 at 3.14 and 6 at 3.31 Å) and 6 Cu at 3.14 Å", "Cu": "5 Ga (2 at 2.39, 1 at 2.46 and 2 at 2.55 Å) and 4 Ca at 3.14 Å", "Ga1": "2 Cu at 2.39 Å, 6 Ga (2 at 2.57 and 4 at 2.87 Å) and 2 Ca at 3.14 Å", "Ga2": "3 Cu (1 at 2.46 and 2 at 2.55 Å), 4 Ga at 2.87 Å and 4 Ca at 3.31 Å"}, "lowest_mixture_of_other_formulas": [{"formula": "CaCuGa3", "space_group": "Cmcm", "share_of_atoms": 0.779, "formation_energy_eV_per_atom": -0.424, "structure_is_from": "Alexandria"}, {"formula": "CaCu9Ga4", "space_group": "I4/mcm", "share_of_atoms": 0.182, "formation_energy_eV_per_atom": -0.201, "structure_is_from": "Alexandria"}, {"formula": "CaGa2", "space_group": "P6_3/mmc", "share_of_atoms": 0.039, "formation_energy_eV_per_atom": -0.601, "structure_is_from": "the Materials Project"}], "energy_above_that_mixture_meV_per_atom": 36}, "notes_on_the_results": {"notes": ["The relaxed crystal is itself among the listed phases, one from Alexandria.", "No moments survive from a start with parallel spins."]}, "run_times": {"relaxation_and_ground_state": ["The learned potential PET-MAD, first guess at the structure, which DFT may not use (11 atoms): 12 s on 4 vCPUs (AMD EPYC).", "r²SCAN single point, 4 runs (11 atoms): from 10 s (225 k-points, light settings) to 23 s (588 k-points) on 4 vCPUs, summing to 67 s.", "r²SCAN relaxation (11 atoms, 225 k-points, 4 steps): 6 s on 16 vCPUs (AMD EPYC).", "r²SCAN relaxation (11 atoms, 588 k-points, 5 steps): 33 s on 4 vCPUs (AMD EPYC 9R45).", "r²SCAN single point with band energies (11 atoms, 270 k-points, bands at 120 k-points): 27 s on 4 vCPUs (AMD EPYC 9R45).", "Together these used 11 vCPU-minutes."]}}